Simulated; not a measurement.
{"formula": "Sr2Au5Ge3", "space_group": "Ibam", "property": "relaxed structure and formation energy", "method": {"name": "r²SCAN", "program": "our DFT code", "known_error": "On alloys and other crystals with few anions or none in our tests, it missed measured formation enthalpies by 0.05 eV per atom and volumes by 1.5% on average. Its competing phases and elements may have used any of our builds. Put on one zero, their energies agreed within 0.13 meV per atom in nine of ten, but about one magnetic run in fifty ended in another state."}, "notes": ["A learned potential took the relaxation's first steps, and DFT finished it. No distortion of lower symmetry was looked for, except any that an order of spins or orbitals brings, so the crystal may be unstable against one.", "The values with spin–orbit coupling rest on a further run, with no atom moved. All the others leave it out. In our tests on six compounds, our DFT code and VASP differed by 0.01 eV per atom on average in the coupling's effect on the formation energy.", "The hull is built from a list of measured and predicted phases of these elements, in the same method. Most of those were relaxed by a learned potential and then loosely by DFT, which in a few left the potential's cell as it was.", "In our tests the cohesive energies of 22 transition metals missed by 0.4 eV per atom on average, and a compound carries its elements' errors in proportion.", "The states at the Fermi level are averaged over about 0.1 eV.", "A label such as Au1 counts that element's sites, in the structure's order.", "The formation energy is relative to fcc Sr (ferromagnetic in r²SCAN, unlike the real metal; the moments lower that metal by about 8 meV per Sr atom), fcc Au and diamond Ge.", "Our list of phases has no other structure of this formula, so none was compared."], "structure": {"cell": {"a": 10.572, "b": 12.826, "c": 6.431}, "sites": [["Sr", "8j", 0.2485, 0.1283, 0], ["Au", "4a", 0, 0, 0.25], ["Au", "8g", 0, 0.2416, 0.25], ["Au", "8j", 0.134, 0.387, 0], ["Ge", "4b", 0.5, 0, 0.25], ["Ge", "8j", 0.129, 0.8759, 0]], "relaxed_in": "r²SCAN", "before_relaxation": {"source": "a calculated one from the Alexandria database", "space_group": "Ibam", "cell": {"a": 10.762, "b": 12.871, "c": 6.497}, "sites": [["Sr", "8j", 0.2466, 0.1293, 0], ["Au", "4a", 0, 0, 0.25], ["Au", "8g", 0, 0.2447, 0.25], ["Au", "8j", 0.1381, 0.3886, 0], ["Ge", "4b", 0.5, 0, 0.25], ["Ge", "8j", 0.1271, 0.8751, 0]]}}, "values": {"formation_energy_eV_per_atom": -0.521, "energy_above_hull_meV_per_atom": 13, "cohesive_energy_eV_per_atom": 3.76, "band_gap_eV": 0.0, "states_at_fermi_level_per_eV_per_atom": 0.34, "unenhanced_sommerfeld_coefficient_mJ_per_K2_per_mol_of_atoms": 0.8, "density_g_per_cm3": 10.5, "volume_Å3_per_atom": 21.8, "magnetic_order": "none", "formation_energy_with_spin_orbit_eV_per_atom": -0.533, "band_gap_with_spin_orbit_eV": 0.0, "states_at_fermi_level_with_spin_orbit_per_eV_per_atom": 0.35, "dimensions_of_bonding": 3, "is_polar": false, "nearest_neighbours_Å": {"Au–Ge": 2.51, "Sr–Au": 3.34}, "neighbours": {"Sr": "10 Au at 3.34 to 3.53 Å and 6 Ge at 3.43 to 3.52 Å [1 more Ge at 3.99 Å]", "Au1": "4 Ge at 2.64 Å, 4 Au (2 at 3.10 and 2 at 3.22 Å) and 4 Sr at 3.49 Å", "Au2": "3 Ge (2 at 2.59 and 1 at 3.31 Å), 5 Au (2 at 2.84, 1 at 3.10 and 2 at 3.22 Å) and 4 Sr (2 at 3.41 and 2 at 3.53 Å)", "Au3": "3 Ge (1 at 2.51 and 2 at 2.59 Å), 2 Au at 2.84 Å and 4 Sr (1 at 3.34, 2 at 3.45 and 1 at 3.53 Å)", "Ge1": "6 Au (4 at 2.59 and 2 at 3.31 Å), 2 Ge at 3.22 Å and 4 Sr at 3.52 Å [distorted cuboctahedron]", "Ge2": "5 Au (1 at 2.51, 2 at 2.59 and 2 at 2.64 Å) and 4 Sr (1 at 3.43, 2 at 3.45 and 1 at 3.48 Å) [1 more Sr at 3.99 Å]"}, "lowest_mixture_of_other_formulas": [{"formula": "SrAu3Ge", "space_group": "P4/nmm", "share_of_atoms": 0.5, "formation_energy_eV_per_atom": -0.554, "structure_is_from": "the Materials Project"}, {"formula": "SrAu2Ge2", "space_group": "I4/mmm", "share_of_atoms": 0.5, "formation_energy_eV_per_atom": -0.514, "structure_is_from": "the Materials Project"}], "energy_above_that_mixture_meV_per_atom": 13}, "notes_on_the_results": {"notes": ["The relaxed crystal is itself among the listed phases, one from Alexandria.", "No lower state came from starting with parallel or opposed spins."]}, "run_times": {"relaxation_and_ground_state": ["The learned potential PET-MAD, first guess at the structure, which DFT may not use (20 atoms): 14 s on 4 vCPUs (AMD EPYC).", "Our DFT code, r²SCAN single point, 2 runs (20 atoms): 41 s (24 k-points, spin-polarised) and 81 s (96 k-points, light settings) on 4 vCPUs (Intel Xeon).", "Our DFT code, r²SCAN single point, 11 runs: from 18 s (20 atoms, 128 k-points, light settings) to 2.5 min (40 atoms, 64 k-points, spin-polarised, light settings) on 16 vCPUs (Intel Xeon), summing to 9.5 min.", "Our DFT code, r²SCAN relaxation (20 atoms, 96 k-points, 5 steps): 37 s on 16 vCPUs (Intel Xeon).", "Our DFT code, r²SCAN single point with band energies (20 atoms, 96 k-points, bands at 117 k-points): 69 s on 16 vCPUs (Intel Xeon).", "Our DFT code, r²SCAN single point with density of states (20 atoms, 45 k-points, 360-point k-mesh for the density of states): 9 s on 16 vCPUs (AMD EPYC).", "Our DFT code, r²SCAN+SOC single point with density of states (20 atoms, 45 k-points, 360-point k-mesh for the density of states): 92 s on 16 vCPUs (Intel Xeon).", "Together these used 3.6 vCPU-hours."]}}